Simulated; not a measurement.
{"formula": "ScAl3N4", "space_group": "Cm", "property": "point defect", "of": {"defect": "N on Al's site", "site": ["Al", "2a", 0.4946, 0, 0.4882]}, "method": {"name": "HSE06 supercell at one k-point, with the atoms held where r²SCAN left them after a search in PBEsol, and corrected for its size", "program": "VASP 6.6.1, with our DFT code for the band gap and the permittivities, and pydefect 0.10.1 for the correction", "known_error": "This sort of defect wasn't checked systematically, but donors' levels deeper than 0.1 eV were 0.3 eV from measured ones on average, and anion vacancies' 0.5 eV."}, "notes": ["Only the nearest neighbours are listed, so longer bonds may be left out.", "The remaining notes are on the crystal's structure and ground state.", "The gap in r²SCAN is typically 20 to 30% too narrow, by our tests."], "caution": "Some of these results are doubtful; see the notes after them.", "values": {"host_band_gap_eV": 5.03, "stable_charges": null, "transition_levels": [{"charges": "+2/0", "above_valence_band_eV": 1.71, "below_conduction_band_eV": 3.32}, {"charges": "0/-1", "above_valence_band_eV": 2.84, "below_conduction_band_eV": 2.19}, {"charges": "-1/-3", "above_valence_band_eV": null, "below_conduction_band_eV": null}, {"charges": "-3/-4", "above_valence_band_eV": 4.56, "below_conduction_band_eV": 0.47}]}, "structure": {"cell": {"a": 11.564, "b": 3.205, "c": 5.596, "beta": 118.94}, "sites": [["Sc", "2a", 0, 0, 0], ["Al", "2a", 0.2402, 0, 0.8994], ["Al", "2a", 0.4946, 0, 0.4882], ["Al", "2a", 0.7479, 0, 0.4151], ["N", "2a", 0.052, 0, 0.6956], ["N", "2a", 0.3007, 0, 0.2941], ["N", "2a", 0.5628, 0, 0.2479], ["N", "2a", 0.7946, 0, 0.7943]], "relaxed_in": "r²SCAN", "starting_structure": "an ordered model of a disordered alloy, made by putting other elements into a structure from the Materials Project or the Crystallography Open Database and relaxing it with the learned potential PET-OMat"}, "ground_state": {"method": "r²SCAN", "program": "our DFT code", "energy_above_hull_meV_per_atom": 157, "magnetic_order": "none"}, "notes_on_the_results": {"notes": ["Charges from +2 to −4 were calculated, in a supercell of 72 atoms whose images lie 9.6 Å apart. There, at one mean-value k-point, away from Γ, VASP relaxed 28 defect structures with PBEsol, and then, with r²SCAN, the best at each charge that the defect held. A relaxation stops, often at its first step in the second functional, once it is predicted to gain under 4 meV more in the first or 8 meV in the second, and that gain is counted. One that runs out of steps may have up to 50 meV left. The size correction (after Kumagai and Oba) uses a static permittivity of 9.0 to 10.9 by axis. Of three sites it is on the one that is lowest at a charge of +2, by 0.59 and 1.12 eV in PBEsol. Its other charges were started only there, and on another site its levels may differ.", "VASP then ran HSE06 on seven of the defect's structures and on the perfect cell, with the atoms held. Those are the states that were stable in r²SCAN or might become so, and the hybrid hasn't tested any other charge. The valence-band top is the perfect cell's highest level, moved by r²SCAN's step from its k-point to the true top, and the gap of 5.0 eV is HSE06's by our DFT code.", "The study in r²SCAN has these doubts. The closed shell at a charge of −2 came out unstable beside a stable open one, from whose structure it wasn't started. So a lower form or spin of it may have been missed, and its energy and levels aren't settled. A separate search, for the crystal's doping limits, found this defect lower, with a formation energy at the valence-band top of 3.32 eV at a charge of +3, 16.87 eV at −3, 21.58 eV at −4 and 31.16 eV at −6, though perhaps on another site. So a stable charge or a level may be missing or wrong here. The hybrid ran only on its structures, so a level beside a charge of −2 isn't settled here either.", "As the Fermi level rises through the gap, the defect's charge seems to go from +2 to 0, then −1, then −3, then −4. (+2/0) lies 1.71 eV above the valence-band top and 3.32 eV below the conduction-band bottom. It takes more than one electron at once, but there the charge +1 lies 0.09 eV higher, so near that a negative U isn't shown. (0/−1) lies 2.84 eV above the valence-band top and 2.19 eV below the conduction-band bottom. (−1/−3) isn't settled, and came out 3.77 eV above the valence-band top and 1.26 eV below the conduction-band bottom. It takes more than one electron at once (negative U), and there the charge −2 lies 0.32 eV higher. (−3/−4) lies 4.56 eV above the valence-band top and 0.47 eV below the conduction-band bottom.", "Counting from the valence-band top, the study from r²SCAN's energies, in the same gap, has (+2/0) at 1.63 eV; (0/−1) at 2.92 eV; (−1/−3) at 3.74 eV; (−3/−4) at 4.62 eV. Not all of that study's levels are settled.", "At a charge of +2, it has 3 N at 1.27 to 1.39 Å, where Al had 4 N at 1.86 to 1.96 Å, and lies 0.5 Å off the site, and one Al atom has moved 0.7 Å away from the defect's site. At a charge of 0, it has 2 N at 1.31 to 1.34 Å, where Al had 4 N at 1.86 to 1.96 Å, and lies 1.2 Å off the site. At a charge of −1, with one unpaired electron and 58% of the atoms' spin on one N, it has 2 N at 1.38 to 1.42 Å, where Al had 4 N at 1.86 to 1.96 Å, and lies 1.1 Å off the site. At a charge of −3, with one unpaired electron and 78% of the atoms' spin on two N, it has 1 N at 1.37 Å, where Al had 4 N at 1.86 to 1.96 Å, and lies 1.5 Å off the site. At a charge of −4, it has 1 N at 1.45 Å, where Al had 4 N at 1.86 to 1.96 Å, and lies 1.4 Å off the site.", "At a charge of 0, HSE06 leaves a force of 1.5 eV/Å, net of any in the perfect cell, on an atom, so that state might gain up to some tenths of an eV by relaxing.", "HSE06 often makes so wide a gap too narrow, by a few tenths of an eV or, in the widest, by over 2 eV, so levels may lie further from one edge or both than is given, and one just inside the true gap may be missed."]}, "run_times": {"this_property": ["Our DFT code, r²SCAN single point (8 atoms, 96 k-points): 5 s on 4 vCPUs (AMD EPYC).", "Our DFT code, HSE06 single point with band energies (8 atoms, 72 k-points, bands at 6 k-points): 33 s on 16 vCPUs (AMD EPYC).", "Our DFT code, r²SCAN single point with band energies (8 atoms, 225 k-points, bands at 4 k-points): 9 s on 4 vCPUs (AMD EPYC).", "Our DFT code, r²SCAN DFPT Γ-point phonons, permittivity and Born charges with their ground state (8 atoms, 96 k-points, further k-points of its own for the field's response): 12 s on 16 vCPUs (AMD EPYC).", "pydefect, finite-size charge corrections, 35 runs: 2 to 4 s each on 4 vCPUs, summing to 83 s.", "Its runs, timed or not, include those on the perfect crystal, and the semilocal search for the defect's structures."]}}